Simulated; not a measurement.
{"formula": "Ca7Ag3N2", "space_group": "Cmmm", "property": "plasma frequency and Fermi velocity", "method": {"name": "r²SCAN", "program": "The DFT code and BoltzTraP2 26.3.1", "known_error": "In our tests on 28 metals, its plasma frequencies missed the measured ones by 13% in the median and were mostly too high, most of all in the magnets Fe and FeSn, at 1.7 and 2.6 times the measured."}, "notes": ["BoltzTraP2 interpolated the bands from 2388 irreducible k-points. The sums over the Fermi surface are at 300 K, without spin–orbit coupling. The plasma frequency is Drude's, unscreened. All electrons are taken to have one mean free path λ, which isn't calculated. Correlations that make electrons heavier are left out."], "values": {"plasma_frequency_eV": 3.14, "rms_fermi_velocity_1e5_m_per_s": 3.88, "resistivity_times_mean_free_path_1e-16_ohm_m2": 22.4, "lowest_plasma_frequency_eV": 2.09, "highest_plasma_frequency_eV": 3.9, "resistivity_times_mean_free_path_along_best_axis_1e-16_ohm_m2": 16.3, "resistivity_times_mean_free_path_along_worst_axis_1e-16_ohm_m2": 36.3}, "structure": {"cell": {"a": 4.856, "b": 24.204, "c": 4.799}, "sites": [["Ca", "2a", 0, 0, 0], ["Ca", "4i", 0, 0.1979, 0], ["Ca", "4i", 0, 0.3997, 0], ["Ca", "4j", 0, 0.1, 0.5], ["Ag", "2c", 0.5, 0, 0.5], ["Ag", "4j", 0, 0.2882, 0.5], ["N", "4i", 0, 0.1018, 0]], "relaxed_in": "r²SCAN", "starting_structure": "a calculated one, made by putting other elements into a structure from the Materials Project or the Crystallography Open Database and relaxing it with the learned potential PET-OMat"}, "ground_state": {"method": "r²SCAN", "program": "dft", "energy_above_hull_meV_per_atom": 42, "magnetic_order": "none"}, "notes_on_the_results": {"notes": ["The plasma frequency is 3.90 eV along c, 3.17 along a and 2.09 along b, with a root mean square of 3.14. On their own k-mesh, these sums have 0.59 states per eV and atom at the Fermi level.", "The resistivity times λ is 16.3 × 10⁻¹⁶ Ω m² along c, 22.2 along a and 36.3 along b, with a harmonic mean of 22.4."]}, "run_times": {"this_property": ["r²SCAN single point with band energies, 10 runs (12 atoms, 160 k-points): from 12 s (bands at 61 k-points) to 44 s (bands at 1,194 k-points) on 16 vCPUs (AMD EPYC), summing to 5.0 min.", "BoltzTraP2, band interpolation and Boltzmann transport, 5 runs (12 atoms): from 3 s (6 bands, 61 irreducible k-points) to 34 s (6 bands, 2,388 irreducible k-points) on 4 vCPUs (AMD EPYC), summing to 52 s.", "Together these used 84 vCPU-minutes."]}}